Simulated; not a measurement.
{"step": "Ni(iPr-dad)2* → Ni(CH3CH(CH3)NCHCHNC(CH3)CH3)(iPr-dad)* + H*", "abbreviations": {"iPr-dad": "1,4-diisopropyl-1,4-diazabutadiene, C8H16N2"}, "face": "Ni₂Al₃(10-11)", "about": "Part of a network of reactions for the thermal atomic layer deposition of Ni2Al3 on itself. The slab was cut from the crystal at rev-vdW-DF2's lattice (a = 4.023, c = 4.895 Å), and is 8.5 Å thick, with its lowest 56% of atoms held and Al outermost. In rev-vdW-DF2 it had the lowest surface energy of 27 endings of 9 low-index faces that aren't polar, each in its smallest cell, at chemical potentials midway between those of the film's equilibria with its two neighbouring solids. In rev-vdW-DF2's tests of this slab with Cl, CO and an adatom, a finer k-mesh than the energies' moved an energy of adsorption by up to 0.01 eV (0.9%), a wider cell (where the site was the same) by 0.01 eV (0.9%), and more held layers by 0.04 eV (2.9%), where the percentages are of those energies' mean size.", "method": "Plane-wave PAW DFT in our DFT code. rev-vdW-DF2 made the structures and vibrations, from starts that learned potentials proposed, and r²SCAN+rVV10, optB88-vdW and RPBE are single points on those structures. optB88-vdW is close kin to rev-vdW-DF2, so their agreement shows little, and RPBE has no dispersion, so it binds large fragments too weakly. A star marks what is adsorbed. Each fragment is alone in its cell on a clean face, where a film that grows is crowded and rough. Energies are electronic, with no zero-point energy unless they say so. The slab is Al96Ni48, with its lowest 80 atoms held, in a cell of 1.93 nm² by 30 Å, with a dipole correction. Its k-mesh is 2×2 shifted for structures and 3×3 for energies, which are extrapolated from a Gaussian smearing of 0.2 eV. Each energy had a search for lower electronic states. rev-vdW-DF2's also tested for a magnet, and the other methods have spin only where it found one. Wavenumbers are with the slab held still, so by the reduced mass the stretch of a bond to one of its atoms is too low, by up to about half where that atom is much the lighter. Reactants and products are each at their lowest found, and apart, from runs that aren't among those timed here. For a metal complex that any cycle doses, a whole silane, H2, O2, O3 and N2O, that is only among the forms in which it lands from the gas. Free molecules and solids were relaxed in rev-vdW-DF2 too, in cells and meshes of their own, and each method has one cutoff for them and the slab. Atoms count as bonded within 1.22 times the sum of their covalent radii plus 0.1 Å, and hollows of different stacking aren't told apart.", "search": "The learned potential PET-MAD began 18 scans and 40 guesses with the bonds half made, and refined the lowest, which it also tried at 24 other places. Another learned potential climbed from 32 copies of the lowest tops. DFT tried 2 of the lowest paths, and a lower one may exist. Moves between sites and conformers are taken to be faster than the step. One calculator jumped between all these structures, which is the likely cause of any warning on its trajectory's energy.", "known_errors": ["Against 15 barriers of small molecules on Ru, Rh, Ir and NiAl, derived from measurements (three are those of functionals that match molecular beams, one of them RPBE), the mean absolute error was 0.41 eV (46% of the mean size) in rev-vdW-DF2, 0.50 (55%) in r²SCAN+rVV10, 0.35 (39%) in optB88-vdW and 0.16 (18%) in RPBE. On average rev-vdW-DF2 put the 7 from the gas 0.56 eV (77%) too low, the 5 splittings on the surface 0.29 eV (31%) too low and the 3 recombinations 0.28 eV (22%) too high. In rev-vdW-DF2, 29 differences between them of over 0.2 eV (0.87 on average) were 58% off, and 86% had the right sign. So rev-vdW-DF2 missed our pass mark (0.2 eV and 25%, with differences under 50% off and 85% right in sign). RPBE met it. Trends between faces are barely tested. No measured case had a halogen, a precursor or a large ligand, or was on Mo or a silicide.", "In all 26 whole reactions that were checked against tabulated enthalpies (of metal halides, carbonyls and RuO₄), all four methods put the way from the gaseous precursor to the film too far uphill, by a mean 1.6 to 1.9 eV a molecule (47% to 57% of the mean size). Their spread doesn't show this error, and how it's shared among the steps is unknown.", "A random 162 steps were searched again on PET-MAD alone, about three times as hard and from another seed. In rev-vdW-DF2 its top was over 0.1 eV lower (about 14% of a typical barrier) in 24, and that much higher in 11. Only 10 of the lower ones were converged saddles that lead to the products, and those were at most 0.5 eV lower.", "As a test of the program alone, VASP made r²SCAN+rVV10 single points on the same structures for 1099 steps of smaller fragments without spin. Its barriers differed from our DFT code's by a mean 0.004 eV (0.6% of their mean size), and by at most 0.03."], "outcome": "The top is a saddle that was converged on DFT's forces, with a negative curvature along its mode. DFT relaxations from its two sides gave the structures before and after it. Those could stop at 0.05 eV/Å, so either may be a shelf and no true minimum.", "top_above_the_reactants_eV": {"rev-vdW-DF2": 1.04, "r²SCAN+rVV10": 1.19, "optB88-vdW": 1.02, "RPBE": 1.03, "range": "0.17 eV, 16% of their mean size (0.17 eV without RPBE)"}, "top_above_the_free_molecule_eV": {"rev-vdW-DF2": -1.5, "r²SCAN+rVV10": -1.49, "optB88-vdW": -1.75, "RPBE": 0.95, "range": "2.70 eV, 190% of their mean size (0.26 eV without RPBE)", "signs": "differ, but only by RPBE's"}, "rates": {"about": "By transition-state theory, at kT/h over the highest in free energy of the top and the two sides, with no tunnelling, diffusion or count of equivalent paths. Where two fragments meet, a constant is per site, and is to be multiplied by both coverages. The adsorbate's atoms vibrate harmonically on a rigid slab, with imaginary modes and those under 50 cm⁻¹ raised to that, which understates the entropy of what is loosely bound.", "°C": [200, 300, 400], "forward": {"rev-vdW-DF2_zero_point_change_to_the_top_eV": -0.13, "rev-vdW-DF2_prefactor_over_the_top_at_300_°C_per_s": "4.6e+11", "log10_rate_constant_per_s": {"rev-vdW-DF2": [2.0, 3.7, 4.9], "r²SCAN+rVV10": [0.4, 2.4, 3.8], "optB88-vdW": [2.2, 3.9, 5.1], "RPBE": [2.0, 3.7, 4.9], "range": [1.8, 1.5, 1.3], "range_without_RPBE": [1.8, 1.5, 1.3]}}, "from_the_gas": {"about": "Of an ideal gas that is trapped at every collision, and then either leaves or takes this step, on 15 sites a nm².", "collisions_per_site_and_s_at_10_Pa": [4400.0, 4000.0, 3700.0], "log10_chance_per_collision": {"rev-vdW-DF2": [0.0, 0.0, 0.0], "r²SCAN+rVV10": [0.0, 0.0, 0.0], "optB88-vdW": [0.0, 0.0, 0.0], "RPBE": [-16.8, -15.2, -14.0], "range": [16.8, 15.2, 14.0], "range_without_RPBE": [0.0, 0.0, 0.0]}}}, "in_rev-vdW-DF2": {"apart": {"Ni(iPr-dad)2*": "Ni to 1 Al; N to 1 Al (×2); C to 1 Al", "H*": "H to 1 Al"}, "along_the_path": {"before": {"eV_against_the_top_on_the_structures_mesh": -1.04, "parting_C44–H45_Å": 1.11, "bonded": "Ni to 1 Al; N to 1 Al (×2); C to 1 Al"}, "top": {"eV_against_the_top_on_the_structures_mesh": 0.0, "parting_C44–H45_Å": 1.78, "bonded": "Ni to 1 Al; C to 1 Al; N to 1 Al; H to 1 Al"}, "after": {"eV_against_the_top_on_the_structures_mesh": -0.08, "parting_C44–H45_Å": 2.49, "bonded": "Ni to 1 Al; C to 1 Al; N to 1 Al; H to 1 Al"}}, "at_the_top": {"bonds_to_the_slab_Å": {"Ni1–Al(s)": [2.57], "C41–Al(s)": [2.13], "N43–Al(s)": [2.0], "H45–Al(s)": [1.66]}, "own_bonds_Å": {"C2–C6": 1.54, "C6–C8": 1.53, "Ni1–N12": 2.02, "C6–N12": 1.46, "N12–C13": 1.33, "C13–C15": 1.41, "Ni1–N17": 1.91, "C15–N17": 1.34, "N17–C18": 1.47, "C18–C20": 1.53, "C18–C24": 1.53, "C28–C32": 1.52, "C32–C34": 1.53, "Ni1–N38": 1.92, "C32–N38": 1.51, "N38–C39": 1.32, "C39–C41": 1.44, "C41–N43": 1.46, "N43–C44": 1.34, "C44–C46": 1.5, "C44–C50": 1.51}, "bader_charge_e": -1.84, "bader_charges_e": {"Ni1": 0.37, "C2": 0.03, "C6": 0.36, "C8": 0.02, "N12": -1.07, "C13": 0.49, "C15": 0.46, "N17": -1.07, "C18": 0.34, "C20": 0.01, "C24": 0.01, "C28": 0.01, "C32": 0.31, "C34": -0.0, "N38": -1.11, "C39": 0.53, "C41": -0.15, "N43": -1.32, "C44": 0.54, "C46": 0.02, "C50": 0.02}, "work_function_eV": {"clean": 3.88, "with_it": 3.07}, "largest_move_of_a_slab_atom_Å": 0.4, "wavenumbers_cm-1": "344i 45 49 58 67 74 87 93 99 103 111 119 122 138 144 147 155 167 171 188 200 201 216 222 230 240 251 263 276 277 284 304 308 322 332 346 347 369 383 399 405 417 444 462 464 480 491 527 562 573 583 637 675 695 708 744 785 811 824 844 849 860 888 896 900 905 909 913 919 921 927 929 964 978 990 1025 1041 1057 1083 1087 1096 1113 1113 1139 1145 1149 1158 1178 1216 1230 1243 1266 1283 1294 1307 1315 1333 1335 1338 1341 1347 1352 1353 1359 1360 1364 1366 1370 1399 1409 1412 1416 1420 1429 1430 1432 1439 1440 1441 1444 1447 1449 1451 1460 1466 1488 1540 1589 2685 2901 2910 2913 2915 2919 2924 2929 2939 2946 2950 2971 2971 2980 2985 2989 2990 2996 2996 2999 2999 3001 3001 3005 3006 3018 3032 3039 3042 3043 3094", "structure_Å": "Ni1 0.00 0.00 2.94; C2 1.20 -0.18 6.70; H3 2.06 -0.42 7.34; H4 0.32 -0.03 7.35; H5 1.39 0.76 6.18; C6 0.91 -1.33 5.71; H7 1.82 -1.52 5.12; C8 0.57 -2.59 6.51; H9 -0.19 -2.39 7.28; H10 1.47 -2.94 7.04; H11 0.21 -3.41 5.88; N12 -0.11 -0.88 4.76; C13 -1.39 -1.16 5.01; H14 -1.71 -1.81 5.83; C15 -2.34 -0.48 4.23; H16 -3.39 -0.51 4.49; N17 -1.86 0.31 3.26; C18 -2.67 1.46 2.85; H19 -2.71 1.45 1.73; C20 -4.10 1.48 3.38; H21 -4.67 0.59 3.08; H22 -4.62 2.36 2.95; H23 -4.13 1.57 4.47; C24 -1.93 2.75 3.23; H25 -2.50 3.62 2.88; H26 -1.81 2.81 4.32; H27 -0.93 2.78 2.76; C28 1.71 2.26 3.76; H29 1.53 2.71 2.77; H30 0.74 1.99 4.20; H31 2.20 3.01 4.40; C32 2.61 1.03 3.63; H33 2.77 0.62 4.64; C34 3.98 1.44 3.09; H35 4.69 0.61 2.99; H36 3.87 1.93 2.10; H37 4.43 2.18 3.77; N38 1.92 -0.06 2.85; C39 2.66 -1.14 2.67; H40 3.72 -1.07 2.94; C41 2.35 -2.42 2.10; H42 3.06 -3.16 2.48; N43 0.98 -2.90 2.03; C44 0.65 -3.95 2.80; H45 0.72 -5.40 1.77; C46 -0.81 -4.15 3.11; H47 -1.04 -5.21 3.29; H48 -1.45 -3.77 2.30; H49 -1.05 -3.56 4.01; C50 1.63 -4.55 3.78; H51 1.97 -3.79 4.50; H52 1.15 -5.37 4.33; H53 2.52 -4.95 3.28; Al(s) -0.29 0.00 0.39; Al(s) 3.13 -2.31 0.11; Al(s) 0.20 -2.68 0.20; Al(s) 0.94 -5.63 0.14"}}, "notes": ["Ni(CH3CH(CH3)NCHCHNC(CH3)CH3)(iPr-dad)* has no energy, as it relaxed to Ni(iPr-dad)* + CH3CH(CH3)NCHCHNC(CH3)CH3*.", "Whatever has over nine atoms other than H is in a wider cell than the rest. Each energy is taken against its own cell's clean slab."], "run_times": ["a search for a fragment's poses with the learned potential PET-MAD (197 atoms): 2,144 s on 16 vCPUs (Intel Xeon).", "a search for a step's saddles with the learned potential PET-MAD (197 atoms): 6,135 s on 16 vCPUs (AMD EPYC).", "rev-vdW-DF2 search for a saddle and its ends in our DFT code, with the learned potential PET-MAD choosing the steps, 2 runs (197 atoms): 3,840 to 6,041 s each on 16 vCPUs (AMD EPYC).", "rev-vdW-DF2 relaxation of a slab in our DFT code (144 atoms): 128 s on 16 vCPUs (Intel Xeon).", "a run of our DFT code that needed more memory (144 atoms): 572 s on 16 vCPUs (Intel Xeon).", "rev-vdW-DF2 single point on a slab in our DFT code, with a search for lower electronic states, 2 runs (144 to 197 atoms): 515 to 1,099 s each on 32 vCPUs (AMD EPYC, Intel Xeon).", "r²SCAN+rVV10 single point on a slab in our DFT code, with a search for lower electronic states, 2 runs (144 to 197 atoms): 364 to 433 s each on 16 vCPUs (AMD EPYC, Intel Xeon).", "optB88-vdW single point on a slab in our DFT code, with a search for lower electronic states, 2 runs (144 to 197 atoms): 235 to 301 s each on 16 vCPUs (Intel Xeon).", "RPBE single point on a slab in our DFT code, with a search for lower electronic states, 2 runs (144 to 197 atoms): 183 to 268 s each on 16 vCPUs (Intel Xeon).", "rev-vdW-DF2 single point on a slab in our DFT code, with a search for lower electronic states (144 atoms): 91 s on 16 vCPUs (Intel Xeon).", "searches for saddles and their ends with a learned potential, and not DFT (197 atoms): 42 s on one shared H100.", "rev-vdW-DF2 force constants of an adsorbate by finite differences in our DFT code, 9 runs (197 atoms): 2,302 to 6,935 s each on 16 vCPUs (AMD EPYC, Intel Xeon)."]}